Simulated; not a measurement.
{"material": "Fd-3m PrPt₂(110) on P4/mmm MnIr(112)", "family": "joints between two conductors", "design": {"substrate": "MnIr", "film": "PrPt2", "fit": 1}, "method": "One abrupt interface between two stoichiometric slabs in vacuum, at 0 K, with the film strained to the substrate. Indices are on the axes of each space group's standard setting. Each crystal was relaxed beforehand in r²SCAN+rVV10 in VASP. The learned potential PET-MAD ranked its faces and endings, and with D3 chose the arrangement, and but for magnetic metals and some other magnets set the film's thinning and inner displacements and each slab's far face, which DFT holds as they are. r²SCAN+rVV10 in our DFT code (PAW, 480 eV, dipole correction) relaxed up to 6 Å on each side of the interface, and the same atoms of each slab alone, for up to three pairs of endings. The values are those of the pair with the highest work of separation less the cost of its two cuts, which is the potential's less what the bare slabs gain in DFT.", "check_against_measurements": {"summary": "The works were compared with published values for 30 pairs. The 6 pairs of solid elements, whose values rest on estimated surface energies, were 0.27 J/m² off (root mean square), but the 24 of a metal on a carbide, nitride or boride, mostly measured as liquid drops and then raised by 28% (the median by which the solid metals' calculated surface energies exceed their liquids' measured surface tensions), were 1.3 J/m² too high on average, and their differences hardly beat predicting none (1.15 against 1.26 J/m²). The work functions of 41 faces, nearly all of elements, were 0.31 eV off, and 0.11 eV too low on average. Works between other compounds, and the distance, are unchecked. About a fifth of the library was added after this comparison: most of its magnets, ordered alloys and semimetals, every crystal of over 24 atoms, and those with Pr, Nd or a noble gas.", "properties": {"work of separation": {"bar": "missed, with an error in a change of 1.18 J/m², against a bar of 0.45 and 1.44 for predicting no change", "least_change_taken_as_resolved": "1.45 J/m²"}, "contact potential": {"bar": "missed, with an error in a change of 0.41 eV, against a bar of 0.30 and 0.82 for predicting no change", "least_change_taken_as_resolved": "0.45 eV"}}}, "warnings": ["r²SCAN often makes a magnetic metal's moments too large, as it may MnIr's.", "The 4f electrons of Pr are held in the core, as for a trivalent atom, by pslibrary's PAW files with an added f projector that was set by agreement with VASP.", "Nothing tests how far the two crystals would react in time, or whether this interface could be grown. Other faces, endings or oxygen contents can give very different values."], "caution": "Some of these results are doubtful; see the notes after them.", "substrate": {"formula": "MnIr", "space_group": "P4/mmm", "lattice_lengths_A": [2.728, 2.728, 3.598], "face": "(112)", "cells_in_the_ending": 1, "outer_planes_before_relaxing": "MnIr, MnIr at 1.3 Å, MnIr at 2.6 Å", "on_the_relaxed_bare_face": "each element's outermost atom lies at a depth of 0.0 Å for Mn and 0.2 Å for Ir", "bare_work_function_eV": 4.32}, "film": {"formula": "PrPt2", "space_group": "Fd-3m", "lattice_lengths_A": [7.769, 7.769, 7.769], "face": "(110)", "cells_in_the_ending": 1, "outer_planes_before_relaxing": "Pt₂, Pr₂Pt₂ at 1.4 Å, Pt₂ at 2.7 Å", "on_the_relaxed_bare_face": "each element's outermost atom lies at a depth of 0.0 Å for Pr and 0.6 Å for Pt", "note": "The lattice lengths are the unstrained crystal's, and the bare levels the strained film's.", "bare_work_function_eV": 3.24}, "fit": "1 cell of PrPt₂(110) on 2 of MnIr(112), with [1-10] along [11-1], in 40.7 Å² and 66 atoms; the film is strained by −0.7% and −4.0% in the plane and +2.6% along its normal", "values": {"work_of_separation_J_per_m2": 4.2, "shortest_distance_across_A": 2.67, "contact_potential_eV": -1.08}, "standard_errors": {}, "definitions": {"work_of_separation_J_per_m2": "The energy to part the interface into two relaxed slabs, with the film still strained.", "shortest_distance_across_A": "The shortest distance between an atom of the substrate and one of the film.", "contact_potential_eV": "The film's work function less the substrate's, on the bare faces that join."}, "search": ["the learned potential PET-MAD, with D3's dispersion, relaxed 30 placings of 3 pairs of endings, and has a work of separation of 4.58 J/m² for this one", "MnIr ends, before relaxing and in one cell of its face, in MnIr, MnIr at 1.3 Å, MnIr at 2.6 Å", "PrPt₂ ends, before relaxing and in one cell of its face, in Pt₂, Pr₂Pt₂ at 1.4 Å, Pt₂ at 2.7 Å", "MnIr's (112) is (101) on the fcc-like axes that are often used for it", "the potential has no spin, and was given V in place of Mn and La in place of Pr", "in the search, magnetic MnIr kept its bulk's structure throughout"], "other_endings": ["in the same DFT with PrPt₂ ending in Pt, Pr₂Pt₂ at 1.4 Å, Pt₂ at 2.7 Å (the cut goes through a plane of Pt₂, and leaves it partly filled, with Pt), which ranks 0.83 J/m² behind: contact potential −0.62 eV and work of separation 3.37 J/m², with a bare work function of 3.70 eV for PrPt₂ and Pt–Mn nearest across (its joined cell's furthest atom, of Pr, moved 0.47 Å)", "in the same DFT with PrPt₂ ending in Pr₂Pt₂, Pt₂ at 1.4 Å, Pr₂Pt₂ at 2.7 Å, which ranks 1.43 J/m² behind: contact potential −1.50 eV and work of separation 2.88 J/m², with a bare work function of 2.82 eV for PrPt₂ and Pr–Ir nearest across (its joined cell's furthest atom, of Pr, moved 0.26 Å)"], "bonding": "shortest distance across 2.67 Å (Pt–Mn, the film's atom first); contacts within 1.17 times their covalent radii and 0.7 Å of both atoms' shortest: Pt–Mn 14.7 per nm² at 2.67–2.74 Å, Pt–Ir 14.7 per nm² at 2.68–2.80 Å, Pr–Ir 4.9 per nm² at 3.06–3.09 Å, Pr–Mn 4.9 per nm² at 3.12–3.14 Å", "magnetism": ["bulk MnIr is antiferromagnetic, with 3.4 µB on Mn, which came lowest from 6 collinear starts in VASP's r²SCAN before it was relaxed, by 252 meV for each magnetic atom; longer and non-collinear orders weren't tried, and the real crystal's may differ", "in our DFT code's spheres, which differ from VASP's, its magnetic atoms nearest the interface have 3.5 to 3.8 µB on Mn, against 4.0 µB on Mn at the bare face; inside the slab they have 3.3 µB on Mn", "MnIr's cells are counted as magnetic ones, and its slab's moments needn't cancel", "with spins started as in the bulk, the joined cell has 7.5 µB, and its parts 7.6"], "moments_of_the_structures_atoms_bohr_magnetons": [3.98, 0.01, -3.58, 0.03, 3.39, -0.01, -3.41, -0.02, 3.32, -0.01, -3.38, -0.02, 3.36, -0.04, -3.37, -0.01, 3.79, -0.01, 3.98, -0.0, -3.57, 0.03, 3.39, -0.01, -3.4, -0.02, 3.33, -0.01, -3.39, -0.01, 3.38, 0.01, -3.55, -0.01, 3.53, 0.01, -0.03, -0.03, 0.0, 0.0, 0.0, 0.0, 0.0, 0.0, 0.0, 0.0, 0.01, -0.0, 0.0, -0.0, 0.0, 0.0, -0.0, 0.01, 0.0, -0.0, 0.01, -0.01, 0.01, 0.0, -0.0, -0.01, -0.03, 0.03, 0.05, 0.04], "structure": {"cell_A": [[0.0, 5.276, 0.0], [-7.717, 0.0, 0.0], [0.0, 0.0, 38.4]], "symbols": "Mn Ir Mn Ir Mn Ir Mn Ir Mn Ir Mn Ir Mn Ir Mn Ir Mn Ir Mn Ir Mn Ir Mn Ir Mn Ir Mn Ir Mn Ir Mn Ir Mn Ir Mn Ir Pr Pr Pt Pt Pt Pt Pr Pr Pt Pt Pt Pt Pr Pr Pt Pt Pt Pt Pr Pr Pt Pt Pt Pt Pr Pr Pt Pt Pt Pt", "substrate_atoms": 36, "positions_from_the_learned_potential_A": [[-3.86, 4.54, 6.79], [-3.86, 1.9, 6.79], [-1.93, 0.68, 8.11], [-1.93, 3.31, 8.11], [-3.86, 2.09, 9.42], [-3.86, 4.72, 9.42], [-1.93, 3.5, 10.74], [-1.93, 0.86, 10.74], [-3.86, 4.91, 12.06], [-3.86, 2.27, 12.06], [-1.93, 1.04, 13.37], [-1.93, 3.68, 13.37], [-3.86, 2.45, 14.69], [-3.86, 5.09, 14.69], [-1.93, 3.86, 16.0], [-1.93, 1.23, 16.0], [-3.86, 0.0, 17.32], [-3.86, 2.64, 17.32], [0.0, 4.54, 6.79], [0.0, 1.9, 6.79], [-5.79, 0.68, 8.11], [-5.79, 3.31, 8.11], [0.0, 2.09, 9.42], [0.0, 4.72, 9.42], [-5.79, 3.5, 10.74], [-5.79, 0.86, 10.74], [0.0, 4.91, 12.06], [0.0, 2.27, 12.06], [-5.79, 1.04, 13.37], [-5.79, 3.68, 13.37], [0.0, 2.45, 14.69], [0.0, 5.09, 14.69], [-5.79, 3.86, 16.0], [-5.79, 1.23, 16.0], [0.0, 0.0, 17.32], [0.0, 2.64, 17.32], [-6.52, 3.94, 31.6], [-1.25, 1.3, 31.61], [-3.87, 2.61, 30.99], [-3.88, 5.25, 30.99], [-6.13, 1.3, 30.33], [-1.64, 3.94, 30.3], [-2.79, 1.29, 28.49], [-4.96, 3.93, 28.49], [-0.0, 5.25, 28.59], [-0.02, 2.61, 28.59], [-1.92, 3.93, 27.12], [-5.81, 1.3, 27.12], [-6.73, 3.93, 25.71], [-1.0, 1.3, 25.71], [-3.87, 2.62, 25.7], [-3.87, 5.25, 25.7], [-5.8, 1.3, 24.3], [-1.94, 3.93, 24.3], [-2.85, 1.3, 22.86], [-4.89, 3.92, 22.87], [-0.0, 5.24, 22.9], [-0.02, 2.61, 22.87], [-1.92, 3.98, 21.48], [-5.83, 1.25, 21.48], [-6.57, 3.84, 19.92], [-1.18, 1.4, 19.88], [-3.87, 2.62, 20.12], [-3.86, 5.26, 20.06], [-5.88, 1.13, 18.7], [-1.88, 4.08, 18.66]], "relaxed_positions_A": [[-3.86, 4.54, 6.79], [-3.86, 1.9, 6.79], [-1.93, 0.68, 8.11], [-1.93, 3.31, 8.11], [-3.86, 2.09, 9.42], [-3.86, 4.72, 9.42], [-1.93, 3.5, 10.74], [-1.93, 0.86, 10.74], [-3.86, 4.91, 12.06], [-3.86, 2.27, 12.06], [-1.93, 1.04, 13.39], [-1.93, 3.68, 13.37], [-3.86, 2.46, 14.69], [-3.86, 5.1, 14.69], [-1.94, 3.87, 16.01], [-1.95, 1.24, 16.02], [-3.85, -0.02, 17.38], [-3.85, 2.6, 17.3], [0.0, 4.54, 6.79], [0.0, 1.9, 6.79], [-5.79, 0.68, 8.11], [-5.79, 3.31, 8.11], [0.0, 2.09, 9.42], [0.0, 4.72, 9.42], [-5.79, 3.5, 10.74], [-5.79, 0.86, 10.74], [0.0, 4.91, 12.06], [0.0, 2.27, 12.06], [-5.78, 1.03, 13.37], [-5.78, 3.68, 13.37], [0.0, 2.43, 14.66], [0.0, 5.08, 14.67], [-5.76, 3.86, 16.03], [-5.77, 1.22, 16.03], [-0.01, -0.02, 17.22], [0.01, 2.62, 17.25], [-6.53, 3.95, 31.51], [-1.25, 1.31, 31.51], [-3.88, 2.62, 30.9], [-3.89, 5.26, 30.89], [-6.13, 1.31, 30.24], [-1.64, 3.95, 30.2], [-2.79, 1.3, 28.4], [-4.96, 3.94, 28.4], [-0.01, 5.26, 28.5], [-0.02, 2.62, 28.5], [-1.93, 3.94, 27.03], [-5.82, 1.31, 27.02], [-6.74, 3.94, 25.61], [-1.01, 1.31, 25.61], [-3.87, 2.63, 25.61], [-3.87, 5.26, 25.61], [-5.8, 1.31, 24.2], [-1.94, 3.94, 24.2], [-2.86, 1.31, 22.78], [-4.88, 3.94, 22.79], [-0.01, 5.26, 22.82], [-0.02, 2.62, 22.82], [-1.93, 3.96, 21.44], [-5.82, 1.3, 21.45], [-6.62, 3.92, 19.83], [-1.15, 1.35, 19.78], [-3.87, 2.63, 20.05], [-3.88, 5.27, 20.08], [-5.87, 1.27, 18.71], [-1.88, 4.0, 18.68]], "largest_force_eV_per_A": 0.041}, "notes_on_the_results": {"warnings": ["Alone, the slab of PrPt₂ has rearranged, moving an atom of Pr by 1.8 Å. Its bare levels are that slab's, and the work is measured against it."]}, "run_times": ["structure search with the learned potential PET-MAD and D3 (66 atoms): 169 s on 16 vCPUs (AMD EPYC).", "r²SCAN+rVV10 relaxation of a slab in our DFT code, 7 runs (30 to 66 atoms): 52 to 1,172 s each on 16 vCPUs (AMD EPYC, Intel Xeon).", "r²SCAN+rVV10 single point of a slab in our DFT code, 7 runs (30 to 66 atoms): 45 to 1,053 s each on 16 vCPUs (AMD EPYC, Intel Xeon)."]}